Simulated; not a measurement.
{"formula": "Cr2SeS3", "space_group": "P3m1", "property": "lattice thermal conductivity", "of": {"temperature_K": 600}, "method": {"name": "the phonons' Boltzmann equation with three-phonon, four-phonon and isotope scattering but none by spins, and wave-like tunnelling between branches, on forces from r²SCAN+rVV10", "program": "The DFT code, phono3py 4.13 and FourPhonon 1.3, with our own scripts for the force constants", "known_error": "In our test of r²SCAN+rVV10 near 300 K on 14 crystals of layers or chains, and none of molecules, it was typically a factor of 1.4 from the measured value, and mostly too high. None of those was a metal or a magnet, or held hydrogen."}, "notes": ["Se and S are ordered here on sites with like surroundings, over which a real sample may mix them at random. The conductivity is the ordered model's. Scattering by disorder is left out, so the disordered alloy's may be several times lower, above all where it mixes unlike masses.", "The conductivity is a mean over directions, for the perfect lattice as it is at 0 K, whether or not that survives to this temperature.", "Across weak bonds the value is the least sure: in three layered crystals, other random supercells moved it by 11 to 24%, and the ratio of the best direction to the worst by up to 37%.", "The strongest bonds set the cubic forces' share, which says little of a loosely held atom.", "The carriers' medians are weighted by the heat that each mode carries, and that of the free path needn't be the product of the other two. These medians follow whichever modes still carry the heat, so more scattering can raise them.", "The carriers' speed along a direction is only its part that way, and the figures that name no direction are of the mean.", "Branches are counted from the lowest at each wavevector.", "The phonons' mesh has 2,205 wavevectors, and a listed mode's share of the heat is that of all its equivalent wavevectors together. The modes nearest Γ also stand for the longer waves that the mesh misses, so their shares, and those of the lowest frequencies, depend on the mesh.", "The grains' walls are taken to scatter every phonon. The values by axis within one grain include tunnelling.", "An element's sites are numbered in the order in which the structure lists them.", "The heat capacity and the diffusivity too are the vibrations' alone.", "Wavevectors q are in the reciprocal axes of the conventional cell.", "The remaining notes are on the crystal's structure and ground state.", "Without a U, the gap in r²SCAN+rVV10 of a compound with moments on an open d shell can be several times too narrow.", "r²SCAN+rVV10 can choose the wrong magnetic order, or give one to a crystal that really has none."], "caution": "Some of these results are doubtful; see the notes after them.", "structure": {"cell": {"a": 3.165, "c": 12.323}, "sites": [["Cr", "1a", 0, 0, 0], ["Cr", "1a", 0, 0, 0.4839], ["Se", "1b", "1/3", "2/3", 0.6163], ["S", "1b", "1/3", "2/3", 0.3693], ["S", "1c", "2/3", "1/3", 0.117], ["S", "1c", "2/3", "1/3", 0.883]], "relaxed_in": "r²SCAN+rVV10", "starting_structure": "a calculated one from the Open Quantum Materials Database"}, "values": {"conductivity_W_per_m_K": 17, "conductivity_by_axis_W_per_m_K": {"a": 25, "b": 25, "c": 0.54}, "isotopically_pure_conductivity_W_per_m_K": 17, "conductivity_in_100_nm_grains_W_per_m_K": 11, "conductivity_by_axis_within_one_100_nm_grain_W_per_m_K": {"a": 17, "b": 17, "c": 0.33}, "frequency_below_which_heat_is_carried_in_100_nm_grains_cm-1": {"50%": 104, "90%": 181}, "percent_of_heat_by_the_lowest_three_branches_in_100_nm_grains": 44, "lattice_thermal_diffusivity_mm2_per_s": 7.6, "isochoric_heat_capacity_MJ_per_m3_K": 2.24, "heat_carriers": {"median_free_path_nm": 42, "median_speed_km_per_s": 3.3, "median_lifetime_ps": 9.2, "percent_of_heat_capacity_that_carries_half_the_heat": 3.9}, "heat_carriers_along_the_best_direction": {"median_speed_km_per_s": 2.9, "median_lifetime_ps": 9.1, "percent_of_heat_capacity_that_carries_half_the_heat": 2.5}, "heat_carriers_along_the_worst_direction": {"median_speed_km_per_s": 1.7, "median_lifetime_ps": 30, "percent_of_heat_capacity_that_carries_half_the_heat": 0.06}, "frequency_below_which_heat_is_carried_cm-1": {"50%": 90, "90%": 171}, "percent_of_heat_by_frequency_cm-1": {"0 to 25": 5, "25 to 50": 14, "50 to 75": 20, "75 to 100": 17, "100 to 125": 16, "125 to 150": 11, "150 to 175": 8, "175 to 200": 3, "200 to 225": 2, "over 225": 4}, "percent_of_heat_by_branch": {"1": 16, "2": 13, "3": 16, "4": 17, "5": 17, "6": 17, "7 to 18": 5}, "modes_that_carry_the_most_heat": [{"branch": 3, "at": "q = (1/21, 0, 0)", "equivalent_wavevectors": 6, "frequency_cm-1": 33, "speed_km_per_s": 5.5, "lifetime_ps": 66, "percent_of_heat": 2.8}, {"branch": 2, "at": "q = (1/21, 0, 0)", "equivalent_wavevectors": 6, "frequency_cm-1": 20, "speed_km_per_s": 3.4, "lifetime_ps": 120, "percent_of_heat": 1.9}, {"branch": 4, "at": "q = (0, 1/21, 1/5)", "equivalent_wavevectors": 6, "frequency_cm-1": 34, "speed_km_per_s": 5.2, "lifetime_ps": 48, "percent_of_heat": 1.5}, {"branch": 4, "at": "q = (1/21, 0, 1/5)", "equivalent_wavevectors": 6, "frequency_cm-1": 34, "speed_km_per_s": 5.2, "lifetime_ps": 39, "percent_of_heat": 1.2}, {"branch": 5, "at": "q = (1/21, 1/21, 1/5)", "equivalent_wavevectors": 12, "frequency_cm-1": 56, "speed_km_per_s": 4.9, "lifetime_ps": 22, "percent_of_heat": 1.1}, {"branch": 6, "at": "q = (1/21, 1/21, 2/5)", "equivalent_wavevectors": 12, "frequency_cm-1": 66, "speed_km_per_s": 5.6, "lifetime_ps": 15, "percent_of_heat": 0.8}, {"branch": 5, "at": "q = (1/21, 1/21, 2/5)", "equivalent_wavevectors": 12, "frequency_cm-1": 57, "speed_km_per_s": 4.7, "lifetime_ps": 18, "percent_of_heat": 0.7}, {"branch": 5, "at": "q = (1/21, 1/21, 0)", "equivalent_wavevectors": 6, "frequency_cm-1": 56, "speed_km_per_s": 5.1, "lifetime_ps": 26, "percent_of_heat": 0.7}], "heat_capacity_weighted_anharmonic_linewidth_percent_of_frequency": 0.91, "cubic_forces_at_classical_thermal_displacements_percent_of_harmonic": 20, "four_phonon_percent_of_heat_carrying_phonons_scattering": 6, "tunnelling_percent_of_conductivity": 0}, "ground_state": {"method": "r²SCAN+rVV10", "program": "dft", "energy_above_hull_meV_per_atom": 227, "magnetic_order": "antiferromagnetic"}, "notes_on_the_results": {"notes": ["The force constants were fitted to the forces in 42 randomly displaced supercells, without the long-range forces of Born charges, which couldn't be calculated.", "The forces are those of the antiferromagnetic state that was calculated, at 0 K. Its spins then have less symmetry than the crystal, so the fit averages the force constants over their domains, and misses the harmonic forces by 6.0%. Heat that the spins carry is left out, and so is their scattering of phonons. That scattering would lower the lattice's part, above all where the spins are disordered. In our test at 300 K, MnF₂, MnO and MnTe, and NiO and Fe₂O₃ with a U, came out at 0.7 to 1.4 times their measured conductivities, but Cr₂O₃ at 3.4 times.", "The conductivity would be 9% higher without four-phonon scattering, and 19% lower in the relaxation-time approximation.", "Our own correction for the longest sound waves, which phono3py's mesh samples poorly, gives 4% of the conductivity.", "By the fitted force constants, the lowest optical mode at Γ is 26 cm⁻¹, moving the atoms mostly perpendicular to c, with 40% of its kinetic energy on S (16% on S3 and 16% on S2), 40% on Cr (26% on Cr1 and 13% on Cr2) and 21% on Se; and the lowest mode of the waves that double the cell, at A, is 16 cm⁻¹, moving the atoms mostly perpendicular to c, with 36% of its kinetic energy on Se, 35% on Cr (23% on Cr2 and 12% on Cr1) and 29% on S (15% on S1). Under 40 cm⁻¹ the fit can be off by tens of cm⁻¹, and can hide a weak instability. A mode can be low because its atoms are heavy, so these shares needn't show which atom is held most loosely.", "A separate calculation of its harmonic spectrum, by frozen waves, found no imaginary mode at its own wavevectors.", "The remaining notes are on the crystal's structure and ground state.", "A non-collinear magnetic order, of which none was calculated, is likely to be lower.", "In its magnetic order, a distortion strains the crystal by up to 0.5%, which is averaged out in the structure that is given."]}, "run_times": {"this_property": ["Drawing of randomly displaced supercells: 2 s on 4 vCPUs (AMD EPYC).", "r²SCAN+rVV10 single point, 50 runs (spin-polarised): from 59 s (72 atoms, 12 k-points) to 6.7 min (120 atoms, 36 k-points) on 16 vCPUs, summing to 2.1 h.", "PBEsol+U single point, 14 runs (24 atoms, spin-polarised): from 14 s (12 k-points, light settings) to 71 s (24 k-points) on 4 vCPUs, summing to 8.7 min.", "PBEsol+U single point (24 atoms, 96 k-points, spin-polarised): 24 s on 16 vCPUs (AMD EPYC).", "PBEsol+U search for the lowest filling of the orbitals, 2 runs (24 atoms, 8 k-points, spin-polarised, light settings): 22 to 40 s each on 4 vCPUs (AMD EPYC).", "PBEsol+U relaxation, 2 runs (24 atoms, spin-polarised): 32 s (80 k-points, 3 steps) and 59 s (48 k-points, 9 steps) on 16 vCPUs (AMD EPYC).", "PBEsol+U single point with band energies, 3 runs (24 atoms, 80 k-points, spin-polarised): from 22 s (bands at 40 k-points) to 79 s (bands at 115 k-points) on 16 vCPUs (AMD EPYC), summing to 2.5 min.", "phono3py and FourPhonon, phonon Boltzmann transport with three-phonon scattering and randomly sampled four-phonon processes, after a fit of force constants to given forces (6 atoms, 2,205 three-phonon q-points): 9.3 min on 16 vCPUs (AMD EPYC).", "Together these used 39 vCPU-hours."]}}